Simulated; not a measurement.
{"series": "Guests put into the same voids of amorphous Cu₅₀Zr₅₀, in which only the guest changes", "guest": "Ag", "host": "amorphous Cu₅₀Zr₅₀", "what": "One extra Ag atom, put in turn into each cell's roomiest void and the roomiest that lies 4.5 Å or more from that, and the lowest way that was found out of the place in which it comes to rest. That can be the site of a host atom, which it has pushed away. These are single hops, often uphill or with neighbours moving too, and not a path across the film.", "method": "Plane-wave PAW DFT in our DFT code, in neutral cells at the host's own lattice, with a Gaussian smearing of 0.1 eV and no vibrational terms. r²SCAN relaxed the atoms to about 0.025 eV/Å, and ran climbing-image elastic bands to 0.06, at the one k-point (¼, ¼, ¼) and without the program's default test that a top has only one unstable direction. Its energies are single points with a search for lower electronic states, on a shifted 2×2×2 mesh, with a smooth cutoff centred on 510 eV, and are extrapolated to no smearing. PBEsol and RPBE have the same structures, scaled to the host's volume in that functional, with no relaxation or search of their own, so a very low barrier can come out negative. They start from r²SCAN's state, or for a foreign guest from V to Ni afresh, with a moment on it.", "search": "The learned potential PET-MAD-S 1.6 let the guest fall, up to six times, to any lower state that it found within 2 Å or behind a barrier under 0.3 eV. It then pulled it in up to 16 directions until it rested in a well 2 Å or more away, and relaxed up to six of those paths. r²SCAN ran up to four of the lowest. From r²SCAN's start, the learned potential PET-MAD then made bands to up to 32 points around the guest, and r²SCAN ran up to three of the lowest. Where r²SCAN met a lower start, both searches proposed again from there, for up to six rounds in all. r²SCAN's lowest band from the last start that moves the guest 1.8 Å or more is given, with any that ends in a well preferred.", "definitions": "The solution energy is the cell's with the guest, less the host's and that of an atom of the guest's element. Where the host relaxed to a lower state once the guest was taken out, that state is the reference (host_settled_by_eV). The barrier is the path's top over its start, and the top over the element is the sum of those two. Any settling of the glass along the path counts in its top and end. An element's reference is its crystal, relaxed in each functional: face-centred cubic Ag. A rate is (kT/h) exp(−barrier/kT), with that prefactor assumed, for a guest that is already at the start. It ignores the hop back, and so is no rate of diffusion. Neighbours lie within 0.45 Å of the sum of the two covalent radii. Charges and volumes are Bader's, and are null where the program warned of unstable basins at or beside the guest, and for Be, whose charges proved erratic. Moments are Hirshfeld's, and in a host that is otherwise no magnet a small one on the cell alone may be an artefact. atoms_near lists those within 3.6 Å of the guest, by their x, y and z from it in Å. band is at the one k-point, and gives each image's distance of the guest from its start in Å, and its energy in eV. Of the other bands, an unfinished one was usually stopped as too high, so its top is no saddle, and one to no well ends under 0.05 eV below its top. band's_warnings are the program's own codes. estimated_change_at_a_relaxed_volume_eV comes from the pressures and the bulk modulus, and isn't included in any value.", "lab_check": "This missed its check. In 16 scored cases in glasses of metals alone, the main method's mean barrier was on average 48% from the measured activation energy of diffusion (Hahn et al., 1987; Dörner and Mehrer, 1991; Sharma et al., 1994; Faupel et al., 2003; Rigoni et al., 2024), and too low in all, where our mark was 20%. So these single hops' barriers and rates shouldn't be taken for those of long-range diffusion. Changes between guests in one glass were off by a mean of 0.18 eV, or 65% of their measured size, and 8 of the 8 over 0.3 eV had the right sign. Ag's mean barrier in CuZr was 32% over a doubtful measurement that we had set aside beforehand. No solution energy was checked.", "known_errors": "Sites differ, so in nitrides and carbides a case's mean solution energy has a standard error of about 0.24 eV (34% of its typical size), and its mean barrier one of 0.23 eV (18%). In other hosts those are 0.16 eV (26%) and 0.18 eV (16%). A missed path leaves a barrier too high, and a missed site leaves a solution energy too high and usually its barrier too low. A settling of the glass that no run exposed counts as binding, and leaves a solution energy too low. The later rounds of the search lowered the first round's top by over 0.1 eV in 161 of 791 voids. In 5% of hops the motion across the top is chiefly the host's, so the barrier of the guest's own step may differ. In 15 cases, a search twice as hard from another seed moved 90 solution energies by a mean of 0.24 eV (31% of their mean size): 22 down and 14 up by over 0.1 eV, and at worst by 2.0. It moved 88 barriers by a mean of 0.29 eV (22% of their mean size): 22 down and 24 up by over 0.1 eV, and at worst by 2.5. It moved those 15 cases' mean barriers by a mean of 0.16 eV (12% of their mean size). Going from the one k-point to the mesh moved 1309 barriers of voids and vacancies by a mean of 0.05 eV (5% of their mean size), and a 3×3×3 mesh then moved 16 voids' barriers by a mean of 0.02 eV (1% of their mean size). VASP's r²SCAN, on the same structures, differed from 23 barriers by a mean of 0.005 eV (0.5% of their mean size). The test of a top's order left 13 voids' barriers unchanged, 12 of them in metallic glasses. Three more, in trial cells of nitrides, gave no comparison, as the repeat found a lower start. No larger cell was tried.", "the_host": {"cells": "3 periodic cells with no surface, chosen from four or five for a low energy and no strong Bragg peak, though so small a cell can be partly ordered or demixed. Learned potentials quenched them from the melt (NEP89, under 1 GPa, at about 1 and 6 K/ps). The learned PET-MAD-S 1.6 annealed each briefly and kept whichever of 530 or more local disturbances, swaps of unlike atoms among them, lowered it, and r²SCAN relaxed it to about zero stress. Such a glass can still settle further, and a deposited film can be more porous, less pure or crystalline.", "atoms_in_a_cell": {"Cu": 50, "Zr": 50}, "in_r²SCAN_without_spin": {"density_g_cm3": 7.39, "one_cell's_rough_bulk_modulus_GPa": 120, "states_at_the_Fermi_level_per_eV_and_atom": 0.82}}, "over_the_voids": {"solution_energy_eV": {"count": 6, "mean": {"r²SCAN": 0.51, "PBEsol": 0.49, "RPBE": 0.52}, "r²SCAN's_range": [0.15, 0.87], "r²SCAN's_standard_error": 0.1, "methods'_agreement_beyond_0.05_eV": {"on_each_member's_sign": {"agree": 6, "disagree": 0}, "on_each_pair's_order": {"agree": 13, "disagree": 0, "too_close_to_tell": 2}}}, "barrier_eV": {"count": 6, "mean": {"r²SCAN": 1.02, "PBEsol": 0.96, "RPBE": 0.89}, "r²SCAN's_range": [0.4, 1.59], "r²SCAN's_standard_error": 0.19, "methods'_agreement_beyond_0.05_eV": {"on_each_member's_sign": {"agree": 6, "disagree": 0}, "on_each_pair's_order": {"agree": 14, "disagree": 1}}}, "top_over_the_element_eV": {"count": 6, "mean": {"r²SCAN": 1.54, "PBEsol": 1.45, "RPBE": 1.41}, "r²SCAN's_range": [1.27, 2.18], "r²SCAN's_standard_error": 0.14, "methods'_agreement_beyond_0.05_eV": {"on_each_member's_sign": {"agree": 6, "disagree": 0}, "on_each_pair's_order": {"agree": 13, "disagree": 0, "too_close_to_tell": 2}}}}, "voids": [{"cell": 1, "solution_energy_eV": {"r²SCAN": 0.87, "PBEsol": 0.78, "RPBE": 0.81}, "barrier_eV": {"r²SCAN": 0.4, "PBEsol": 0.28, "RPBE": 0.32}, "top_over_the_element_eV": {"r²SCAN": 1.27, "PBEsol": 1.06, "RPBE": 1.13}, "end_over_start_eV": {"r²SCAN": -0.16, "PBEsol": -0.24, "RPBE": -0.15}, "log10_of_the_hop's_rate_per_s": {"100 °C": {"r²SCAN": 7.5, "PBEsol": 9.1, "RPBE": 8.6, "spread": 1.6}, "400 °C": {"r²SCAN": 10.2, "PBEsol": 11.1, "RPBE": 10.8, "spread": 0.9}}, "in_r²SCAN": {"start's_distance_from_the_void_Å": 0.2, "at_the_start": {"neighbours": {"Cu": {"count": 1, "shortest_Å": 3.03, "mean_Å": 3.03}, "Zr": {"count": 9, "shortest_Å": 2.61, "mean_Å": 2.95}}, "charge_e": null, "moment_μB": 0.0, "atoms_near": "Zr -1.12 2.06 -1.15; Zr 0.27 0.31 2.62; Zr 0.45 -2.01 -1.75; Zr -2.67 -0.85 0.00; Zr 2.67 -0.73 0.57; Cu -1.08 -0.05 -2.83; Zr 1.82 0.84 -2.31; Zr 1.86 2.37 0.90; Zr -0.38 -2.68 1.65; Zr -2.40 1.95 1.79"}, "host_atoms_displaced_over_1_Å_at_the_start": {}, "rise_in_the_cell's_pressure_on_insertion_GPa": 1.5, "estimated_change_at_a_relaxed_volume_eV": {"solution_energy": -0.1, "barrier": 0.02}, "at_the_top": {"neighbours": {"Cu": {"count": 2, "shortest_Å": 2.66, "mean_Å": 2.74}, "Zr": {"count": 8, "shortest_Å": 2.57, "mean_Å": 3.06}}, "charge_e": -1.28, "volume_Å³": 24.2, "moment_μB": 0.0, "atoms_near": "Zr -1.64 -0.71 1.85; Cu 0.78 0.73 -2.43; Zr 1.04 2.48 -0.31; Zr 2.21 -1.28 -1.12; Cu -1.65 0.86 -2.11; Zr -1.12 -1.78 -2.15; Zr 1.25 -2.07 2.18; Zr 0.05 -3.34 -0.01; Zr 1.82 0.95 2.69; Zr -2.82 2.00 0.28"}, "moving_most_across_the_top": "the guest", "at_the_end": {"neighbours": {"Cu": {"count": 2, "shortest_Å": 2.72, "mean_Å": 2.81}, "Zr": {"count": 8, "shortest_Å": 2.72, "mean_Å": 3.05}}, "charge_e": null, "moment_μB": 0.0}, "jump_Å": 2.67, "neighbours_left_behind": 5, "other_atoms_that_moved_over_1_Å": ["Zr 2.1", "Cu 1.6"], "band": [[0.0, 0.0], [0.3, 0.1], [0.9, 0.19], [1.5, 0.22], [2.0, 0.36], [2.5, 0.25], [2.7, -0.14]], "other_bands'_tops_eV": ["0.36", "0.69", "0.56 (unfinished)", "0.61 (unfinished)", "0.67 (unfinished)"], "moved_with_spin": false, "rise_in_the_cell's_pressure_from_start_to_top_GPa": -0.14}}, {"cell": 1, "took_the_site_of_a_host_atom": "Zr", "doubts": ["Some of these results are doubtful; see the notes after them."], "solution_energy_eV": {"r²SCAN": 0.15, "PBEsol": 0.22, "RPBE": 0.24}, "barrier_eV": {"r²SCAN": 1.48, "PBEsol": 1.45, "RPBE": 1.28}, "top_over_the_element_eV": {"r²SCAN": 1.63, "PBEsol": 1.68, "RPBE": 1.52}, "end_over_start_eV": {"r²SCAN": 0.72, "PBEsol": 0.56, "RPBE": 0.54}, "log10_of_the_hop's_rate_per_s": {"100 °C": {"r²SCAN": -7.2, "PBEsol": -6.7, "RPBE": -4.4, "spread": 2.8}, "400 °C": {"r²SCAN": 2.0, "PBEsol": 2.3, "RPBE": 3.6, "spread": 1.6}}, "in_r²SCAN": {"start's_distance_from_the_void_Å": 2.0, "at_the_start": {"neighbours": {"Cu": {"count": 6, "shortest_Å": 2.69, "mean_Å": 2.83}, "Zr": {"count": 7, "shortest_Å": 2.95, "mean_Å": 3.16}}, "charge_e": null, "moment_μB": 0.0, "atoms_near": "Cu -1.00 -1.95 -1.56; Cu -1.40 2.04 -1.06; Cu -2.21 1.24 1.17; Cu 1.80 -1.40 1.62; Cu 1.38 1.93 -1.66; Zr 2.94 0.04 -0.22; Zr -0.82 -0.28 2.85; Zr -0.19 -2.87 0.83; Zr -0.32 0.34 -3.01; Cu -2.54 -1.55 0.87; Zr 0.23 3.03 0.62; Zr -3.07 -0.13 -1.48"}, "host_atoms_displaced_over_1_Å_at_the_start": {"Cu": 1, "Zr": 1}, "rise_in_the_cell's_pressure_on_insertion_GPa": 1.36, "estimated_change_at_a_relaxed_volume_eV": {"solution_energy": -0.08, "barrier": -0.07}, "at_the_top": {"neighbours": {"Cu": {"count": 6, "shortest_Å": 2.44, "mean_Å": 2.64}, "Zr": {"count": 6, "shortest_Å": 2.7, "mean_Å": 3.04}}, "charge_e": -0.78, "volume_Å³": 18.9, "moment_μB": 0.0, "atoms_near": "Cu -0.55 -1.90 1.43; Cu 1.42 1.77 -1.05; Cu 0.01 2.25 1.32; Cu 1.30 -1.12 -2.08; Zr -1.08 0.36 -2.45; Cu -2.52 -0.94 -0.54; Cu -0.07 -0.02 2.83; Zr 2.19 0.87 1.65; Zr -2.33 0.69 1.57; Zr 2.03 -2.21 0.25; Zr -0.80 -2.95 -1.18; Zr -1.13 3.16 -0.84"}, "moving_most_across_the_top": "Cu, 2.5 Å from the guest", "at_the_end": {"neighbours": {"Cu": {"count": 7, "shortest_Å": 2.46, "mean_Å": 2.71}, "Zr": {"count": 5, "shortest_Å": 2.78, "mean_Å": 2.99}}, "charge_e": -0.67, "volume_Å³": 18.6, "moment_μB": 0.0}, "jump_Å": 2.55, "neighbours_left_behind": 6, "other_atoms_that_moved_over_1_Å": ["Cu 3.3", "Cu 3.0", "Zr 2.0", "Cu 1.6", "Cu 1.3", "Zr 1.0"], "band": [[0.0, 0.0], [0.3, 0.62], [1.2, 1.24], [2.2, 1.3], [2.5, 1.38], [2.4, 1.15], [2.1, 1.07], [1.9, 1.09], [2.1, 0.99], [2.4, 0.41], [2.5, 0.55]], "band's_warnings": ["neb_end_point"], "other_bands'_tops_eV": ["1.79", "1.88", "2.50 (unfinished)", "3.38 (unfinished)"], "moved_with_spin": false, "rise_in_the_cell's_pressure_from_start_to_top_GPa": 0.48}, "notes_on_the_results": {"doubts": ["The motion across the top is chiefly that of other atoms, so the barrier of the hopping atom's own step may differ."]}}, {"cell": 2, "solution_energy_eV": {"r²SCAN": 0.41, "PBEsol": 0.32, "RPBE": 0.37}, "barrier_eV": {"r²SCAN": 0.95, "PBEsol": 1.03, "RPBE": 0.96}, "top_over_the_element_eV": {"r²SCAN": 1.36, "PBEsol": 1.34, "RPBE": 1.34}, "end_over_start_eV": {"r²SCAN": 0.63, "PBEsol": 0.57, "RPBE": 0.58}, "log10_of_the_hop's_rate_per_s": {"100 °C": {"r²SCAN": 0.1, "PBEsol": -1.0, "RPBE": -0.1, "spread": 1.1}, "400 °C": {"r²SCAN": 6.0, "PBEsol": 5.5, "RPBE": 6.0, "spread": 0.5}}, "in_r²SCAN": {"start's_distance_from_the_void_Å": 0.5, "at_the_start": {"neighbours": {"Cu": {"count": 4, "shortest_Å": 2.52, "mean_Å": 2.82}, "Zr": {"count": 6, "shortest_Å": 2.69, "mean_Å": 2.84}}, "charge_e": null, "moment_μB": 0.0, "cell's_moment_μB": 1.7, "atoms_near": "Cu 0.15 -1.55 1.99; Cu -0.54 -1.02 -2.31; Zr -0.60 1.07 2.39; Zr 2.30 -1.22 -0.81; Zr -2.25 -1.74 -0.22; Zr 0.98 1.34 -2.32; Zr -2.14 1.69 -0.99; Zr 2.25 1.86 0.70; Cu 0.13 -3.02 -0.53; Cu -0.04 3.10 0.04; Cu -2.30 -1.12 2.38"}, "host_atoms_displaced_over_1_Å_at_the_start": {}, "rise_in_the_cell's_pressure_on_insertion_GPa": 1.14, "estimated_change_at_a_relaxed_volume_eV": {"solution_energy": -0.06, "barrier": -0.04}, "at_the_top": {"neighbours": {"Cu": {"count": 3, "shortest_Å": 2.56, "mean_Å": 2.79}, "Zr": {"count": 7, "shortest_Å": 2.66, "mean_Å": 2.93}}, "charge_e": null, "moment_μB": 0.0, "cell's_moment_μB": 1.1, "atoms_near": "Cu -0.48 -1.87 -1.69; Zr -2.37 1.21 -0.02; Zr 1.96 -1.90 0.14; Cu -0.17 2.48 1.14; Zr 1.78 1.66 -1.33; Zr 2.22 1.15 1.65; Zr -0.71 0.41 2.88; Cu -0.16 -2.05 2.26; Zr -1.60 0.41 -2.73; Zr -2.38 -2.06 0.56; Cu -0.28 -3.58 0.07"}, "moving_most_across_the_top": "Zr, 2.8 Å from the guest", "at_the_end": {"neighbours": {"Cu": {"count": 2, "shortest_Å": 2.68, "mean_Å": 2.72}, "Zr": {"count": 9, "shortest_Å": 2.86, "mean_Å": 3.1}}, "charge_e": -1.14, "volume_Å³": 23.5, "moment_μB": 0.0, "cell's_moment_μB": 2.3}, "jump_Å": 2.98, "neighbours_left_behind": 5, "other_atoms_that_moved_over_1_Å": ["Zr 2.8", "Zr 1.7", "Cu 1.4"], "band": [[0.0, 0.0], [0.1, 0.09], [0.2, 0.39], [0.3, 0.53], [0.6, 0.73], [1.1, 1.02], [1.5, 0.86], [1.9, 0.74], [2.3, 0.68], [2.7, 0.55], [3.0, 0.51]], "other_bands'_tops_eV": ["1.19", "1.67", "1.69", "1.24 (unfinished)"], "moved_with_spin": false, "rise_in_the_cell's_pressure_from_start_to_top_GPa": 0.3}}, {"cell": 2, "took_the_site_of_a_host_atom": "Cu", "doubts": ["Some of these results are doubtful; see the notes after them."], "solution_energy_eV": {"r²SCAN": 0.66, "PBEsol": 0.58, "RPBE": 0.62}, "barrier_eV": {"r²SCAN": 0.65, "PBEsol": 0.54, "RPBE": 0.49}, "top_over_the_element_eV": {"r²SCAN": 1.31, "PBEsol": 1.12, "RPBE": 1.11}, "end_over_start_eV": {"r²SCAN": 0.27, "PBEsol": 0.27, "RPBE": 0.19}, "log10_of_the_hop's_rate_per_s": {"100 °C": {"r²SCAN": 4.2, "PBEsol": 5.5, "RPBE": 6.2, "spread": 2.0}, "400 °C": {"r²SCAN": 8.3, "PBEsol": 9.1, "RPBE": 9.5, "spread": 1.2}}, "host_settled_by_eV": {"r²SCAN": 0.06}, "in_r²SCAN": {"start's_distance_from_the_void_Å": 2.4, "at_the_start": {"neighbours": {"Cu": {"count": 4, "shortest_Å": 2.43, "mean_Å": 2.7}, "Zr": {"count": 7, "shortest_Å": 2.68, "mean_Å": 2.98}}, "charge_e": null, "moment_μB": 0.0, "cell's_moment_μB": 1.1, "atoms_near": "Cu -0.20 2.16 1.10; Cu 1.42 -0.65 2.08; Zr 0.04 -1.12 -2.43; Zr -1.32 -0.90 2.36; Cu -2.46 -1.39 -0.40; Cu 1.90 0.94 -1.97; Zr 2.48 -1.47 -0.42; Zr -2.69 1.36 0.20; Zr -0.44 -3.04 0.11; Zr 2.40 1.65 1.02; Zr 0.15 2.88 -1.44"}, "host_atoms_displaced_over_1_Å_at_the_start": {"Cu": 2, "Zr": 1}, "rise_in_the_cell's_pressure_on_insertion_GPa": 1.37, "estimated_change_at_a_relaxed_volume_eV": {"solution_energy": -0.09, "barrier": 0.01}, "at_the_top": {"neighbours": {"Cu": {"count": 5, "shortest_Å": 2.48, "mean_Å": 2.78}, "Zr": {"count": 7, "shortest_Å": 2.67, "mean_Å": 3.08}}, "charge_e": null, "moment_μB": 0.0, "cell's_moment_μB": 2.0, "atoms_near": "Cu 0.53 1.26 2.07; Zr 0.91 -1.57 -1.96; Cu -2.05 -1.65 0.60; Cu -0.11 1.01 -2.65; Zr -2.32 1.00 1.35; Zr 0.86 2.70 -0.70; Cu 2.56 0.75 -1.23; Cu -2.08 1.63 -1.29; Zr 0.23 -2.97 0.95; Zr 2.90 -1.41 0.44; Zr -2.32 -0.92 -2.13; Zr -0.68 -1.08 3.23; Cu 1.96 -0.76 2.86"}, "moving_most_across_the_top": "Cu, 6.3 Å from the guest", "at_the_end": {"neighbours": {"Cu": {"count": 7, "shortest_Å": 2.41, "mean_Å": 2.77}, "Zr": {"count": 5, "shortest_Å": 2.76, "mean_Å": 2.91}}, "charge_e": -0.75, "volume_Å³": 18.9, "moment_μB": 0.0, "cell's_moment_μB": 2.9}, "jump_Å": 2.49, "neighbours_left_behind": 6, "other_atoms_that_moved_over_1_Å": ["Cu 2.2", "Cu 1.9", "Zr 1.4", "Zr 1.4"], "band": [[0.0, 0.0], [0.5, 0.11], [1.0, 0.33], [1.1, 0.6], [1.2, 0.31], [1.2, 0.17], [1.5, 0.31], [2.0, 0.47], [2.3, 0.32], [2.4, 0.32], [2.5, 0.26]], "band's_warnings": ["neb_end_point"], "other_bands'_tops_eV": ["0.95", "0.97 (unfinished)", "0.99 (unfinished)", "1.05 (unfinished)", "1.40 (unfinished)"], "moved_with_spin": false, "rise_in_the_cell's_pressure_from_start_to_top_GPa": -0.09}, "notes_on_the_results": {"doubts": ["The motion across the top is chiefly that of other atoms, so the barrier of the hopping atom's own step may differ."]}}, {"cell": 3, "took_the_site_of_a_host_atom": "Cu", "solution_energy_eV": {"r²SCAN": 0.59, "PBEsol": 0.61, "RPBE": 0.62}, "barrier_eV": {"r²SCAN": 1.59, "PBEsol": 1.53, "RPBE": 1.43}, "top_over_the_element_eV": {"r²SCAN": 2.18, "PBEsol": 2.14, "RPBE": 2.05}, "end_over_start_eV": {"r²SCAN": 0.64, "PBEsol": 0.6, "RPBE": 0.53}, "log10_of_the_hop's_rate_per_s": {"100 °C": {"r²SCAN": -8.6, "PBEsol": -7.7, "RPBE": -6.4, "spread": 2.2}, "400 °C": {"r²SCAN": 1.3, "PBEsol": 1.7, "RPBE": 2.5, "spread": 1.2}}, "in_r²SCAN": {"start's_distance_from_the_void_Å": 1.3, "at_the_start": {"neighbours": {"Cu": {"count": 6, "shortest_Å": 2.66, "mean_Å": 2.85}, "Zr": {"count": 7, "shortest_Å": 2.72, "mean_Å": 2.99}}, "volume_Å³": 19.9, "moment_μB": 0.0, "cell's_moment_μB": 2.5, "atoms_near": "Cu 0.09 -2.31 1.33; Cu 1.92 -0.64 1.74; Zr -2.34 1.39 0.06; Zr 1.99 1.47 -1.16; Zr -0.61 -2.49 -1.19; Cu -2.31 -1.28 1.00; Cu -0.62 1.85 -2.11; Cu -1.75 -0.28 -2.26; Zr -0.48 0.17 3.01; Zr 2.45 -1.87 -0.53; Cu -0.22 3.20 0.01; Zr 1.58 2.19 1.72; Zr 0.94 -0.58 -3.05"}, "host_atoms_displaced_over_1_Å_at_the_start": {"Cu": 3}, "rise_in_the_cell's_pressure_on_insertion_GPa": 1.36, "estimated_change_at_a_relaxed_volume_eV": {"solution_energy": -0.08, "barrier": -0.05}, "at_the_top": {"neighbours": {"Cu": {"count": 4, "shortest_Å": 2.69, "mean_Å": 2.94}, "Zr": {"count": 7, "shortest_Å": 2.81, "mean_Å": 3.04}}, "charge_e": -0.89, "volume_Å³": 22.5, "moment_μB": 0.0, "cell's_moment_μB": 1.2, "atoms_near": "Cu -1.06 1.50 -1.97; Zr 0.92 1.77 1.98; Cu -1.02 2.67 0.44; Zr 1.67 -2.36 -0.06; Zr 0.27 -0.89 -2.76; Cu 1.16 -1.33 2.37; Zr -2.87 0.72 0.41; Zr -1.31 -2.73 -0.87; Cu -2.50 -0.60 -1.93; Zr 2.60 1.83 -0.68; Zr -1.26 -0.41 3.03; Cu -0.79 -2.87 1.63"}, "moving_most_across_the_top": "Zr, 3.3 Å from the guest", "at_the_end": {"neighbours": {"Cu": {"count": 2, "shortest_Å": 2.61, "mean_Å": 2.81}, "Zr": {"count": 8, "shortest_Å": 2.75, "mean_Å": 3.08}}, "charge_e": -1.06, "volume_Å³": 24.3, "moment_μB": 0.0, "cell's_moment_μB": 1.5}, "jump_Å": 2.41, "neighbours_left_behind": 7, "other_atoms_that_moved_over_1_Å": ["Zr 3.0", "Zr 1.7"], "band": [[0.0, 0.0], [0.0, 0.04], [0.2, 0.28], [0.4, 0.64], [0.7, 1.1], [0.8, 1.41], [1.1, 1.58], [1.3, 1.37], [1.8, 0.97], [2.2, 0.77], [2.4, 0.7]], "other_bands'_tops_eV": ["1.82", "1.80 (unfinished)", "1.81 (unfinished)", "1.82 (unfinished)", "1.88 (unfinished)", "2.51 (unfinished)"], "moved_with_spin": false, "rise_in_the_cell's_pressure_from_start_to_top_GPa": 0.36}}, {"cell": 3, "solution_energy_eV": {"r²SCAN": 0.4, "PBEsol": 0.44, "RPBE": 0.45}, "barrier_eV": {"r²SCAN": 1.07, "PBEsol": 0.94}, "top_over_the_element_eV": {"r²SCAN": 1.47, "PBEsol": 1.38, "RPBE": 1.33}, "end_over_start_eV": {"r²SCAN": 0.66, "RPBE": 0.7}, "log10_of_the_hop's_rate_per_s": {"100 °C": {"r²SCAN": -1.6, "PBEsol": 0.2, "RPBE": 1.0, "spread": 2.6}, "400 °C": {"r²SCAN": 5.1, "PBEsol": 6.1, "RPBE": 6.6, "spread": 1.5}}, "in_r²SCAN": {"start's_distance_from_the_void_Å": 1.2, "at_the_start": {"neighbours": {"Cu": {"count": 3, "shortest_Å": 2.67, "mean_Å": 2.82}, "Zr": {"count": 8, "shortest_Å": 2.73, "mean_Å": 3.04}}, "charge_e": -1.32, "volume_Å³": 23.3, "moment_μB": 0.0, "cell's_moment_μB": 0.7, "atoms_near": "Cu -0.84 2.05 -1.50; Zr 0.52 -0.05 -2.68; Zr 1.96 0.43 1.87; Cu -0.87 1.10 2.37; Zr -2.77 0.64 0.02; Zr 1.24 -2.62 0.10; Zr -1.40 -1.70 2.04; Cu -0.67 2.88 0.76; Zr 1.77 2.43 -0.78; Zr -1.95 -2.48 -1.03; Cu -2.26 0.30 -2.63"}, "host_atoms_displaced_over_1_Å_at_the_start": {"Cu": 2, "Zr": 2}, "rise_in_the_cell's_pressure_on_insertion_GPa": 1.47, "estimated_change_at_a_relaxed_volume_eV": {"solution_energy": -0.1, "barrier": 0.01}, "at_the_top": {"neighbours": {"Cu": {"count": 4, "shortest_Å": 2.52, "mean_Å": 2.68}, "Zr": {"count": 6, "shortest_Å": 2.75, "mean_Å": 2.92}}, "charge_e": null, "moment_μB": 0.0, "cell's_moment_μB": 0.3, "atoms_near": "Cu 0.55 -1.39 2.02; Cu -1.54 0.35 2.19; Zr 1.26 2.08 -1.30; Cu -1.47 2.30 0.40; Cu -1.54 1.36 -1.85; Zr -2.71 -0.52 -0.22; Zr 0.46 -2.84 -0.33; Zr 2.53 0.64 1.31; Zr -0.30 -0.66 -2.94; Zr 2.55 -1.14 -1.50; Cu 1.12 2.88 1.31; Cu 0.74 0.97 3.37"}, "moving_most_across_the_top": "Zr, 2.9 Å from the guest", "at_the_end": {"neighbours": {"Cu": {"count": 5, "shortest_Å": 2.59, "mean_Å": 2.78}, "Zr": {"count": 6, "shortest_Å": 2.73, "mean_Å": 3.08}}, "charge_e": null, "moment_μB": 0.0, "cell's_moment_μB": 1.3}, "jump_Å": 2.11, "neighbours_left_behind": 5, "other_atoms_that_moved_over_1_Å": ["Cu 1.6", "Cu 1.5", "Cu 1.5", "Cu 1.4", "Cu 1.3", "Zr 1.3", "Zr 1.2", "Zr 1.1", "Zr 1.1", "Zr 1.0", "Zr 1.0"], "band": [[0.0, 0.0], [0.1, 0.14], [0.5, 0.77], [1.1], [1.7, 0.68], [1.9, 0.76], [2.1, 0.54]], "other_bands'_tops_eV": ["1.10", "1.15", "1.51", "1.50 (unfinished)", "1.73 (unfinished)"], "moved_with_spin": false, "rise_in_the_cell's_pressure_from_start_to_top_GPa": -0.11}}], "run_times": ["a search for paths on the learned potential PET-MAD-S 1.6 (101 atoms): 2,185 s on 16 vCPUs (Intel Xeon).", "r²SCAN relaxations and elastic bands in our DFT code, for a guest in a void, 15 runs (101 atoms): 46 to 142 s each on one H200.", "searches for saddles and their ends with the learned potential PET-MAD, and not DFT, 7 runs (101 atoms): 1,666 to 3,538 s each on 16 vCPUs (AMD EPYC, Intel Xeon).", "searches for lower electronic states, and single points in r²SCAN, PBEsol and RPBE, in our DFT code, 9 runs (100 to 101 atoms): 63 to 344 s each on one H200.", "a search for paths on the learned potential PET-MAD-S 1.6, 2 runs (101 atoms): 1,627 to 1,848 s each on 4 vCPUs (AMD EPYC, Intel Xeon).", "r²SCAN relaxation of an element's crystal in our DFT code (1 atoms): 8 s on 8 vCPUs (AMD EPYC).", "PBEsol relaxation of an element's crystal in our DFT code (1 atoms): 6 s on 8 vCPUs (AMD EPYC).", "RPBE relaxation of an element's crystal in our DFT code (1 atoms): 7 s on 8 vCPUs (AMD EPYC).", "searches for lower electronic states, and single points in r²SCAN, PBEsol and RPBE, in our DFT code (100 atoms): 48 s on one H100."]}